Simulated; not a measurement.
{"formula": "Sm(IO3)3", "space_group": "P2_1/c", "property": "point defect", "of": {"defect": "O vacancy", "site": ["O", "4e", 0.233, 0.2086, 0.8256]}, "method": {"name": "DD-RSH-CAM supercell at one k-point, with the atoms held where r²SCAN left them after a search in PBEsol, and corrected for its size", "program": "VASP 6.6.1, with our DFT code for the band gap and the permittivities, and pydefect 0.10.1 for the correction", "known_error": "Seven anion vacancies' levels were 0.2 eV from measured ones on average."}, "notes": ["Charges from +2 to 0 were calculated, in a supercell of 104 atoms whose images lie 11.2 Å apart. There, at one mean-value k-point, away from Γ, VASP relaxed seven defect structures with PBEsol, and then, with r²SCAN, the best at each charge that the defect held. A relaxation stops, often at its first step in the second functional, once it is predicted to gain under 4 meV more in the first or 8 meV in the second, and that gain is counted. One that runs out of steps may have up to 50 meV left. The size correction (after Kumagai and Oba) uses a static permittivity of 7.9 to 9.7 by axis. Of three sites it is on the one that is lowest at a charge of +2, by 0.12 and 0.21 eV in PBEsol. Its other charges were started only there, and on another site its levels may differ. Of the nine sites that O has, only three were calculated.", "VASP then ran DD-RSH-CAM on three of the defect's structures and on the perfect cell, with the atoms held. Those are the states that were stable in r²SCAN or might become so, and the hybrid hasn't tested any other charge. The valence-band top is the perfect cell's highest level, moved by r²SCAN's step from its k-point to the true top, and the gap of 6.5 eV is DD-RSH-CAM's by our DFT code. These values leave out spin–orbit coupling, which narrows the ground state's gap by 0.04 eV. The 4f electrons of Sm are held in the core, so any band edge, level or trapping that they would bring is left out. DD-RSH-CAM's share of exact exchange falls from 100% at short range to 28% at long range, which is the inverse of the crystal's electronic permittivity, and is half way between at 0.4 Å.", "Only the nearest neighbours are listed, so longer bonds may be left out.", "In our tests on nine oxides of Zn, Cd or main-group metals, DD-RSH-CAM's gap was always wider than the measured one, by 0.7 eV on average. So this gap may be too wide, and levels may lie nearer one edge or both than is given.", "The remaining notes are on the crystal's structure and ground state.", "Sm is calculated as trivalent, with its 4f electrons held in the core, so their moment and levels are left out. Its PAW file is pslibrary's, regenerated with an added f projector that was set by agreement with VASP.", "Sm's empty 4f level may really lie below the conduction band, and narrow the gap.", "The gap in r²SCAN is usually too narrow, unless a real 4f level lies inside it.", "The ground state's values with spin–orbit coupling are our DFT code's without it, plus the changes that VASP finds in r²SCAN, since our DFT code can't add it with our PAW files that hold 4f electrons in the core."], "caution": "Some of these results are doubtful; see the notes after them.", "structure": {"cell": {"a": 7.205, "b": 8.596, "c": 13.499, "beta": 99.6}, "sites": [["Sm", "4e", 0.1736, 0.2433, 0.1444], ["I", "4e", 0.1692, 0.7061, 0.112], ["I", "4e", 0.2681, 0.0223, 0.8904], ["I", "4e", 0.3282, 0.544, 0.8578], ["O", "4e", 0.0224, 0.5232, 0.3873], ["O", "4e", 0.0283, 0.1691, 0.4864], ["O", "4e", 0.1478, 0.6919, 0.825], ["O", "4e", 0.1586, 0.5274, 0.1824], ["O", "4e", 0.233, 0.2086, 0.8256], ["O", "4e", 0.3207, 0.0792, 0.0205], ["O", "4e", 0.338, 0.0285, 0.2327], ["O", "4e", 0.3627, 0.6641, 0.0466], ["O", "4e", 0.4745, 0.1727, 0.6354]], "relaxed_in": "r²SCAN", "starting_structure": "a calculated one from the Materials Project"}, "values": {"host_band_gap_eV": 6.46, "stable_charges": [2, 1, 0], "further_charges_may_be_stable": true, "transition_levels": [{"charges": "+2/+1", "above_valence_band_eV": 2.64, "below_conduction_band_eV": 3.82}, {"charges": "+1/0", "above_valence_band_eV": 2.99, "below_conduction_band_eV": 3.47}]}, "ground_state": {"method": "r²SCAN", "program": "our DFT code", "energy_above_hull_meV_per_atom": 6, "magnetic_order_without_4f_moments": "none"}, "notes_on_the_results": {"notes": ["As the Fermi level rises through the gap, the defect's charge goes from +2 to +1, then 0. (+2/+1) lies 2.64 eV above the valence-band top and 3.82 eV below the conduction-band bottom. (+1/0) lies 2.99 eV above the valence-band top and 3.47 eV below the conduction-band bottom. No negative state was found to be stable in the gap.", "Counting from the valence-band top, the study from r²SCAN's energies, in HSE06's gap of 5.0 eV, has (+2/+1) at 1.69 eV; (+1/0) at 2.08 eV. That puts (+2/+1) 3.30 eV and (+1/0) 2.91 eV below HSE06's conduction-band bottom.", "At a charge of +2, one I atom nearby moves 1.0 Å away from the site, and then has 3 O at 1.78 to 1.94 Å, while one other I atom moves 0.5 Å. At a charge of +1, with one unpaired electron and 94% of the atoms' spin on one I and two O, one O atom nearby moves 1.0 Å, to lie between two empty sites, and then has 1 I at 1.81 Å and 1 Sm at 2.33 Å, while one other O atom moves 0.6 Å. At a charge of 0, its nearest I (at first 1.82 Å away) moves about 0.3 Å outwards.", "At a charge of 0, DD-RSH-CAM leaves a force of 1.4 eV/Å, net of any in the perfect cell, on an atom, so that state might gain up to some tenths of an eV by relaxing.", "No run was made at a negative charge, since the search stops where PBEsol shows no level of the defect's own for more electrons, so such a state isn't ruled out.", "The remaining notes are on the crystal's structure and ground state.", "The crystal lies 6 meV per atom above another structure of this formula, one built by analogy with a form of PrI₃O₉, in space group P2_1/c too but with its atoms arranged differently."]}, "run_times": {"this_property": ["Our DFT code, r²SCAN DFPT permittivity and Born charges with their ground state (52 atoms, 18 k-points): 23 min on 16 vCPUs (Intel Xeon).", "Our DFT code, RPA@r²SCAN dielectric matrix at one q-point with its ground state (52 atoms, 2 k-points, 3,439 empty bands, 100 eV screening cutoff): 10 min on 16 vCPUs (Intel Xeon).", "Our DFT code, DD-RSH-CAM single point (52 atoms, 8 k-points): 7.2 min on 32 vCPUs (Intel Xeon).", "Our DFT code, DD-RSH-CAM's screened stand-in single point with band energies (52 atoms, 8 k-points, bands at 1 k-point): 5.8 min on 32 vCPUs (Intel Xeon).", "Our DFT code, r²SCAN single point (52 atoms, 18 k-points): 10 s on 16 vCPUs (AMD EPYC).", "Our DFT code, HSE06 single point with band energies (52 atoms, 8 k-points, bands at 1 k-point): 6.9 min on 32 vCPUs (Intel Xeon).", "Our DFT code, r²SCAN single point with band energies (52 atoms, 24 k-points, bands at 4 k-points): 12 s on 16 vCPUs (AMD EPYC).", "Our DFT code, r²SCAN DFPT Γ-point phonons, permittivity and Born charges with their ground state (52 atoms, 18 k-points): 83 min on 16 vCPUs (AMD EPYC).", "pydefect, finite-size charge corrections, 10 runs: 1 to 3 s each on 4 vCPUs, summing to 21 s.", "Its runs, timed or not, include those on the perfect crystal, and the semilocal search for the defect's structures."]}}